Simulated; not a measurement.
{"formula": "Ag3Sc3TiSe8", "space_group": "R-3m", "property": "spin–orbit splittings at the band edges", "method": {"name": "r²SCAN with spin–orbit coupling", "program": "dft", "known_error": "In our tests on 11 semiconductors with no atom heavier than tellurium, r²SCAN's split-off energies were typically 5% under the measured ones (in Carrier and Wei, arXiv:cond-mat/0403409), while its gaps are usually too narrow, and its spin splittings have had only one test against measurement (Sakano et al., arXiv:1205.3005)."}, "notes": ["The bands, and so the gap, were made self-consistent with spin–orbit coupling, with no atom moved.", "The crystal has an inversion, which with time reversal keeps every level twofold, so no band's spins are split.", "Coordinates of k are in the reciprocal axes of the conventional cell.", "The remaining notes are on the crystal's structure and ground state.", "r²SCAN puts Cu's and Ag's filled d levels too high, so such a compound's gap is typically 0.6 to 1.1 eV too narrow, and can close."], "values": {"r²SCAN_gap_without_the_coupling_eV": 0.55, "r²SCAN_gap_with_the_coupling_eV": 0.44, "valence_top_at": "zone-boundary point k = (0, 0, 1.5)", "conduction_bottom_at": "Γ", "valence_spin_splitting_meV": 0, "valence_spin_splitting_coefficient_α_eV_Å": 0, "conduction_spin_splitting_meV": 0, "conduction_spin_splitting_coefficient_α_eV_Å": 0}, "structure": {"cell": {"a": 7.702, "c": 20.103}, "sites": [["Ag", "9d", 0.5, 0, 0.5], ["Sc", "9e", 0.5, 0, 0], ["Ti", "3a", 0, 0, 0], ["Se", "6c", 0, 0, 0.2562], ["Se", "18h", 0.1603, 0.8397, 0.074]], "relaxed_in": "r²SCAN", "starting_structure": "a calculated one from the Alexandria database"}, "ground_state": {"method": "r²SCAN", "program": "dft", "energy_above_hull_meV_per_atom": 48, "magnetic_order": "none"}, "notes_on_the_results": {"notes": ["Without the coupling, the conduction edge at Γ has three levels within 145 meV. With it, the second pair of levels there lies 1.2 meV higher than the first, and the third 147 meV higher. The closest fit to one threefold level has a split-off energy of 1.9 meV. That doesn't count as a value, since unrelated levels can fit so small an energy by chance.", "Without the coupling, the valence edge isn't a threefold level that lies clear of the other bands, so it gets no split-off energy."]}, "run_times": {"this_property": ["r²SCAN+SOC single point with band energies (15 atoms, 4×4×4 k-mesh, with a search for the band edges over many further k-points): 17 s on 16 vCPUs (AMD EPYC)."]}}